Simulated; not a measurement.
{"formula": "Ag2MnSbSe4", "space_group": "Pmn2_1", "property": "orbital make-up of the electronic states", "method": {"name": "r²SCAN+rVV10, with Löwdin's projections of the states", "program": "our DFT code", "known_error": "In our tests on 61 crystals, our DFT code and VASP agreed within 0.05 eV on a centre and 1 point on a share nine times in ten, but another choice of orbitals often changes a share by 10 to 60% of itself, and typically moves a centre by 0.1 eV, or by 0.3 for an early metal's d and 0.7 for a metal's p."}, "notes": ["Our DFT code projects the states on free atoms' orbitals, made orthogonal by Löwdin's method, and our own script averages over energy, so counts and shares are approximate.", "A shell's centre is the mean energy of the middle 80% of its filled states, over all its element's atoms, and its marks are the means around their 10% and 90% points. Its count includes its share of the bonds, so a formally empty shell has one too.", "Energies are from the Fermi level, and states are counted down to −12 eV, or −17 for Sb 5s, Sb 5p and Se 4p. A shell may have gaps between its marks, so its centre is a mean and needn't be a level. Weight in a distant band can pull a mark far out, and the centre too.", "Densities of states are of both spins, and are converged to about 5%, except beside narrow peaks and in dips. Those at the Fermi level are averaged over about 0.1 eV, so beside a steep edge they take in its tail.", "The rest of the states lies in shells that aren't named, such as most elements' outer s, or in no orbital, as between the atoms. Most metals' empty p shells aren't projected on, so their neighbours' counts and shares take in part of that weight.", "These states are calculated without spin–orbit coupling, which would split Sb 5p and Se 4p.", "The remaining notes are on the crystal's structure and ground state.", "r²SCAN+rVV10 can give a metal moments that are too large, or that the real one lacks, and can choose the wrong order."], "caution": "The crystal's structure or ground state is in some doubt; see the notes after the results.", "values": {"filled_shells": {"Ag 4d": {"electrons_per_atom": 9.8, "centre_eV": -3.68, "lower_mark_eV": -4.7, "upper_mark_eV": -1.8}, "Mn 3d": {"electrons_per_atom": 5.3, "centre_eV": -3.11, "lower_mark_eV": -4.5, "upper_mark_eV": -1.2}, "Sb 5s": {"electrons_per_atom": 1.8, "centre_eV": -9.58, "lower_mark_eV": -14.2, "upper_mark_eV": -2.6}, "Sb 5p": {"electrons_per_atom": 2.5, "centre_eV": null, "lower_mark_eV": null, "upper_mark_eV": -2.0}, "Se 4p": {"electrons_per_atom": 4.7, "centre_eV": -3.21, "lower_mark_eV": -5.2, "upper_mark_eV": -0.9}}, "states_at_the_fermi_level_per_eV_per_atom": 0.16, "mean_states_per_eV_per_atom_in_ranges_from_the_fermi_level": {"−1.5 to 0 eV": 0.61, "−0.3 to 0 eV": 0.25, "0 to 0.3 eV": 0.15, "0 to 1.5 eV": 0.14}, "shares_at_the_fermi_level_percent": {"Se 4p": 65, "Sb 5s": 14, "Mn 3d": 8, "Ag 4d": 7, "Sb 5p": 2, "the rest": 5}, "states_at_the_fermi_level_per_eV_per_atom_of_its_element": {"Ag 4d": 0.043, "Mn 3d": 0.095, "Sb 5s": 0.17, "Sb 5p": 0.03, "Se 4p": 0.2}}, "structure": {"cell": {"a": 8.571, "b": 7.302, "c": 6.894}, "sites": [["Ag", "4b", 0.2493, 0.1861, 0], ["Mn", "2a", 0, 0.332, 0.5081], ["Sb", "2a", 0, 0.6841, 0.0139], ["Se", "2a", 0, 0.3496, 0.1436], ["Se", "2a", 0, 0.6512, 0.6351], ["Se", "4b", 0.2289, 0.1574, 0.6227]], "relaxed_in": "r²SCAN+rVV10", "starting_structure": "a calculated one from the Alexandria database"}, "ground_state": {"method": "r²SCAN+rVV10", "program": "our DFT code", "energy_above_hull_meV_per_atom": 106, "magnetic_order": "ferromagnetic"}, "notes_on_the_results": {"notes": ["Part of Sb 5p lies far down, among the s bands, which pull its lower mark down to −11.8 eV, and can pull its centre too, which comes out at −4.88 eV, so neither is given as a value.", "Within 1.5 eV of the Fermi level the density of states, per eV and atom and averaged over about 0.1 eV, is highest (1.14) at −1.20 eV. It stays above half of that from −2.68 to −0.93 eV, which reaches beyond those 1.5 eV. Unaveraged, it is under 0.002, as in a gap or a very light band, from about +0.78 to +1.18 eV.", "The remaining notes are on the crystal's structure and ground state.", "The ground state's bands, in r²SCAN+rVV10, touch or overlap only slightly, and that functional can close a real gap."]}, "run_times": {"this_property": ["Our DFT code, r²SCAN+rVV10 single point with density of states (16 atoms, 100 k-points, 720-point k-mesh for the density of states, spin-polarised): 3.7 min on 16 vCPUs (AMD EPYC)."]}}